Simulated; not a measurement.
{"material": "A free film of monoclinic (P2₁/c) ZrO2 with (011) faces, 7 layers of cations thick, at its crystal's own lattice, bare", "series": ["A free film of monoclinic (P2₁/c) ZrO2 with (011) faces, at its crystal's own lattice, bare. What changes is the thickness.", "A free film of a compound in the phase monoclinic (P2₁/c) with (011) faces, 7 layers of cations thick, at its crystal's own lattice, bare. What changes is the compound.", "A free film of ZrO2 with faces that come from the fluorite cube's {110}, 7 layers of cations thick, at its crystal's own lattice, bare. What changes is the phase and its face."], "method": "Plane-wave PAW DFT in VASP 6.6.1, with static nuclei and a 600 eV cutoff, on a neutral periodic film of Zr14O28 with 14 Å of vacuum and a dipole correction. It was cut from the crystal's r²SCAN+rVV10 structure (indexed on a cell of 5.130, 5.234 and 5.291 Å at 90.0°, 99.1° and 90.0°), with a face of 5.130 × 7.442 Å at 83.5°. Energies are on a 3×1 k-mesh that is shifted off Γ. Levels are on a 2×2 one with Γ, which can miss a band's edge, and so are HSE06's energies, as differences from r²SCAN+rVV10's. One-shot HSE06 is HSE06's energy and levels on r²SCAN+rVV10's orbitals, without self-consistency. There is no vibrational energy, substrate or electrode. The learned potential PET-MAD, with an electrostatic term of ours, relaxed 474 arrangements of a face on 1 cut between the layers of cations, with the inside held, and then 18 whole films. It also relaxed 2 starts made from the forms that like films take at another thickness or strain, in a smaller cell or in a like compound. With steps from PET-MAD, r²SCAN+rVV10 relaxed 2 structures, and this is the lowest that keeps the phase. The others ended +0.00 eV from it. No larger cell was searched, and no other phase unless this film or a like one fell into it. Every atom was free, with no symmetry. The other functionals' values are single points on that structure and on its crystal's. By our own marks, a film keeps its phase if at most a twentieth of its middle layers' bonds break, as few are new, and as vectors they lie within 0.42 Å of the crystal's on average. A bond that moves by over 1.2 Å counts as broken.", "known_errors": ["r²SCAN+rVV10's bare surface energies, as means over Wulff shapes, against 17 measured on oxides, nearly all by calorimetry on powders: 28% off on average (our mark is 25%), and 7 are too large in size; the changes between them are 79% off (mark 50%), and 37 of 49 go the right way. This missed our marks. The measurements disagree too: monoclinic ZrO2 has 3.45 J/m² by its heat of solution (Radha et al., 2009), and 1.93 by that of adsorbing water (Drazin and Castro, 2015).", "r²SCAN+rVV10's shifts of the outer atoms, against 18 from diffraction on TiO2, Al2O3, MgO and ZnO: 64% off on average (our mark is 40%), and 12 are too large in size; 16 of 18 have the right sign. This missed our marks.", "The crystals' ionisation energies in HSE06, one-shot or self-consistent, against 9 from photoemission on oxides and GaN: 7% off on average (our mark is 10%), and 3 are too large in size; the changes between them are 71% off (mark 50%), and 24 of 27 go the right way. This missed our marks.", "A search with twice the effort, from another seed, found a lower form, by over 0.02 J/m², in 0 of 40 bare films that keep their phase. The largest gain was 0.00 J/m², or 0% of their mean surface energy.", "The records give the forms so found, but a film with no such start may have missed as much.", "In PBEsol, Quantum ESPRESSO's energies for each area differ from VASP's by 1.1% on average, in 82 of our bare films.", "On average over the 319 of our bare ZrO2 films that had both, one-shot HSE06 differs from self-consistent HSE06 by 0.2% in the energy for each area, +0.05 eV (+0.6%) in the ionisation energy and +0.12 eV (+2.4%) in the gap."], "thickness_at_the_crystal's_density_nm": 1.29, "r²SCAN+rVV10_phase": "Of the 67 bonds that its middle has as cut, it has broken 0, and it has made 0 new. As vectors they lie 0.06 Å from the crystal's. The coordination there is 6.8. So it keeps its phase.", "energies": {"about": "The film's energy over that of its crystal, for the area of its two faces, so it's their mean.", "surface_energy_J_per_m2": {"r²SCAN+rVV10": 1.95, "r²SCAN": 1.726, "PBEsol": 1.636, "LDA": 1.872, "one-shot HSE06": 1.625, "HSE06": 1.624, "spread_as_percent_of_the_main_value": 17}, "the_compound's_usual_phase": "monoclinic (P2₁/c)", "the_film's_energy_over_that_phase's_crystal_meV_per_cation": {"r²SCAN+rVV10": 659.6, "r²SCAN": 583.8, "PBEsol": 553.2, "LDA": 633.2, "one-shot HSE06": 549.6, "HSE06": 549.3}}, "r²SCAN+rVV10_stress": {"about": "The film's stress beyond its crystal's, as the mean of its two faces. It's positive where a face would shrink, and x is along the cell's first axis.", "surface_stress_N_per_m": {"xx": -0.39, "yy": 3.63, "xy": 0.02}}, "levels_eV": {"the_top's_vacuum_over_the_bottom's": {"r²SCAN+rVV10": -0.39, "r²SCAN": -0.39, "PBEsol": -0.37, "LDA": -0.37, "HSE06": -0.41}, "about_the_edges": "Against the vacuum beside each face. The film's own edges are its last filled and first empty levels, wherever in the film they lie. The crystal's edges are those of the bulk, placed by the mean potential at the middle layers' cations, so they leave out surface states and confinement.", "the_film's_own_edges": {"r²SCAN+rVV10": {"top": {"ionisation_energy": 6.01, "electron_affinity": 2.08}, "bottom": {"ionisation_energy": 6.4, "electron_affinity": 2.47}, "gap": 3.93}, "one-shot HSE06": {"top": {"ionisation_energy": 6.78, "electron_affinity": 1.65}, "bottom": {"ionisation_energy": 7.17, "electron_affinity": 2.04}, "gap": 5.13}, "HSE06": {"top": {"ionisation_energy": 6.7, "electron_affinity": 1.68}, "bottom": {"ionisation_energy": 7.11, "electron_affinity": 2.09}, "gap": 5.02}}, "the_crystal's_edges": {"r²SCAN+rVV10": {"top": {"ionisation_energy": 6.29, "electron_affinity": 2.14}, "bottom": {"ionisation_energy": 6.68, "electron_affinity": 2.54}, "gap": 4.15}, "one-shot HSE06": {"top": {"ionisation_energy": 7.02, "electron_affinity": 1.71}, "bottom": {"ionisation_energy": 7.41, "electron_affinity": 2.1}, "gap": 5.31}, "HSE06": {"top": {"ionisation_energy": 6.94, "electron_affinity": 1.72}, "bottom": {"ionisation_energy": 7.35, "electron_affinity": 2.13}, "gap": 5.22}}}, "r²SCAN+rVV10_structure": {"about": "Coordinations are Hoppe's effective ones, with their weighted bond lengths. An anion's charge is Bader's, with its hydrogens'. A face's anions are those down to 1.2 Å under its outer layer of cations.", "space_group_within_0.05_A": "P1", "its_cut_leaves_two_like_faces": false, "the_crystal": {"coordination": 6.7, "bond_A": 2.143, "bader_charge_e": 2.67, "anions": ["4 O on 3 cations at 2.10 Å, -1.31 e", "4 O on 4 cations at 2.21 Å, -1.36 e"]}, "layers_of_cations_from_the_top": {"coordination": [5.2, 6.4, 6.8, 6.7, 6.8, 6.2, 4.6], "bond_A": [2.078, 2.138, 2.141, 2.146, 2.144, 2.125, 2.062], "bader_charge_e": [2.6, 2.66, 2.67, 2.67, 2.68, 2.66, 2.58]}, "spacings_between_them_A": [1.289, 2.271, 1.515, 2.159, 1.57, 2.043], "their_changes_from_the_crystal's_percent": [-17.0, 5.8, -2.4, 0.6, 1.2, -4.8], "each_face's_anions_and_any_foreign_ones_inside": {"top": ["1 O on 2 cations at 1.98 Å, -1.21 e", "4 O on 3 cations at 2.14 Å, -1.33 e"], "bottom": ["2 O on 2 cations at 2.00 Å, -1.25 e", "2 O on 3 cations at 2.21 Å, -1.33 e"]}, "cell_A": [[5.13, 0.0, 0.0], [0.84, 7.395, 0.0], [0.0, 0.0, 26.4]], "fractional_positions": {"O": "0.3430 0.9953 0.7348; 0.9147 0.6303 0.7306; 0.8369 0.1523 0.7241; 0.3303 0.3585 0.6975; 0.4918 0.6695 0.6860; 0.0009 0.8704 0.6563; 0.8925 0.3866 0.6505; 0.5288 0.0128 0.6448; 0.4026 0.4975 0.5961; 0.0364 0.1280 0.5897; 0.9336 0.6455 0.5840; 0.4326 0.8452 0.5517; 0.5835 0.1655 0.5481; 0.0780 0.3664 0.5163; 0.9786 0.8860 0.5113; 0.6063 0.5097 0.5058; 0.4938 0.9999 0.4554; 0.1164 0.6263 0.4495; 0.0173 0.1432 0.4429; 0.5119 0.3466 0.4122; 0.6588 0.6652 0.4095; 0.1677 0.8634 0.3762; 0.0526 0.3952 0.3727; 0.6893 0.9987 0.3627; 0.5569 0.4803 0.3158; 0.2006 0.1331 0.3149; 0.0321 0.6555 0.2967; 0.7964 0.1571 0.2652", "Zr": "0.6938 0.4226 0.7149; 0.6858 0.8899 0.7122; 0.1713 0.1237 0.6735; 0.1620 0.5977 0.6560; 0.7684 0.9241 0.5849; 0.7685 0.3783 0.5726; 0.2441 0.6315 0.5273; 0.2507 0.0889 0.5154; 0.8442 0.4229 0.4458; 0.8553 0.8761 0.4333; 0.3312 0.1337 0.3877; 0.3335 0.5908 0.3725; 0.9448 0.9440 0.3062; 0.9139 0.3853 0.2992"}}, "run_times": ["a crystal's r²SCAN+rVV10 relaxation in VASP, with steps from PET-MAD (12 atoms): 274 s on 16 vCPUs (AMD EPYC).", "a search of the faces with the learned potential PET-MAD, 2 runs (42 atoms): 182 to 364 s each on 16 vCPUs (AMD EPYC, Intel Xeon).", "a film's r²SCAN+rVV10 relaxation in VASP, with steps from PET-MAD, 2 runs (42 atoms): 446 to 739 s each on 16 vCPUs (AMD EPYC, Intel Xeon).", "relaxations with the learned potential PET-MAD (42 atoms): 40 s on 8 vCPUs (AMD EPYC).", "a film's single points in VASP, in r²SCAN+rVV10, r²SCAN, PBEsol and the LDA, with Bader's charges by critic2 (42 atoms): 1,069 s on 16 vCPUs (AMD EPYC).", "a film's one-shot HSE06 single point in VASP, after one in r²SCAN+rVV10 (42 atoms): 884 s on 16 vCPUs (AMD EPYC).", "a film's HSE06 single point in VASP, after one in r²SCAN+rVV10 (42 atoms): 3,161 s on 32 vCPUs (AMD EPYC).", "a crystal's single points in VASP, in r²SCAN+rVV10, r²SCAN, PBEsol and the LDA, with Bader's charges by critic2 (12 atoms): 224 s on 8 vCPUs (AMD EPYC).", "a crystal's one-shot HSE06 single point in VASP, after one in r²SCAN+rVV10, 2 runs (12 atoms): 176 to 197 s each on 8 vCPUs (AMD EPYC).", "a crystal's HSE06 single point in VASP, after one in r²SCAN+rVV10, 2 runs (12 atoms): 1,148 to 1,175 s each on 32 vCPUs (AMD EPYC).", "a crystal's single points in VASP, in r²SCAN+rVV10, r²SCAN, PBEsol and the LDA, with Bader's charges by critic2 (12 atoms): 179 s on 16 vCPUs (AMD EPYC)."]}